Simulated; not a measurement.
{"formula": "KNbO(SeO3)2", "space_group": "Cmc2_1", "property": "relaxed structure and formation energy", "method": {"name": "r²SCAN+rVV10", "program": "dft", "known_error": "On layered crystals in our tests, it missed measured formation enthalpies by 0.08 eV per atom and volumes by 1.9% on average. Its competing phases and elements may have used any of our builds. Put on one zero, their energies agreed within 0.13 meV per atom in nine of ten, but about one magnetic run in fifty ended in another state."}, "notes": ["A learned potential took the relaxation's first steps, and DFT finished it. No distortion of lower symmetry was looked for, except any that an order of spins or orbitals brings, so the crystal may be unstable against one.", "The hull is built from a list of measured and predicted phases of these elements, in the same method. Most of those were relaxed by a learned potential and then loosely by DFT, which in a few left the potential's cell as it was.", "In our tests the cohesive energies of 22 transition metals missed by 0.4 eV per atom on average, and a compound carries its elements' errors in proportion.", "A label such as O1 counts that element's sites, in the structure's order.", "The formation energy is relative to bcc K, bcc Nb, trigonal Se and O₂ molecules.", "Our list of phases has no other structure of this formula, so none was compared.", "In a wide-gap oxide of Ti, V, Nb, Ta, Mo or W, the gap in r²SCAN+rVV10 is typically 0 to 15% below the measured edge of absorption, by our tests."], "values": {"formation_energy_eV_per_atom": -1.755, "energy_above_hull_meV_per_atom": 0, "cohesive_energy_eV_per_atom": 4.76, "band_gap_eV": 3.45, "gap_is_direct": false, "least_direct_gap_eV": 3.47, "density_g_per_cm3": 4.13, "volume_Å3_per_atom": 14.7, "magnetic_order": "none", "dimensions_of_bonding": 2, "is_polar": true, "nearest_neighbours_Å": {"Se–O": 1.64, "Nb–O": 1.82, "K–O": 2.63}, "neighbours": {"K": "9 O (6 at 2.63 to 2.88 and 3 at 3.34 to 3.38 Å)", "Nb": "6 O at 1.82 to 2.14 Å [NbO₆ octahedron, uneven bonds, angles 83 to 97°]", "Se": "3 O (1 at 1.64 and 2 at 1.76 Å) [SeO₃ trigonal pyramid]", "O1": "2 Nb at 1.82 and 2.14 Å (139° apart) and 1 K at 3.38 Å", "O2": "1 Se at 1.76 Å, 1 Nb at 1.99 Å (Se–O–Nb 148°) and 1 K at 3.34 Å", "O3": "1 Se at 1.76 Å, 1 Nb at 2.01 Å (Se–O–Nb 140°) and 1 K at 2.88 Å", "O4": "1 Se at 1.64 Å and 2 K at 2.63 and 2.69 Å"}, "shortest_distances_of_other_pairs_Å": {"K–Se": 3.55, "Nb–Nb": 3.71, "K–K": 3.77, "K–Nb": 3.84}, "lowest_mixture_of_other_formulas": [{"formula": "KNb3O6(SeO3)2", "space_group": "Pbcm", "share_of_atoms": 0.545, "formation_energy_eV_per_atom": -2.231, "structure_is_from": "the Materials Project"}, {"formula": "K2Se2O5", "space_group": "Pbca", "share_of_atoms": 0.273, "formation_energy_eV_per_atom": -1.407, "structure_is_from": "the Materials Project"}, {"formula": "SeO2", "space_group": "P4_2/mbc", "share_of_atoms": 0.182, "formation_energy_eV_per_atom": -0.753, "structure_is_from": "the Materials Project"}], "energy_above_that_mixture_meV_per_atom": -17}, "structure": {"cell": {"a": 10.806, "b": 8.086, "c": 7.403}, "sites": [["K", "4a", 0, 0.0443, 0], ["Nb", "4a", 0, 0.484, 0.4443], ["Se", "8b", 0.2148, 0.257, 0.7208], ["O", "4a", 0, 0.4145, 0.211], ["O", "8b", 0.1287, 0.3295, 0.5354], ["O", "8b", 0.1291, 0.3419, 0.8997], ["O", "8b", 0.1664, 0.0648, 0.7305]], "relaxed_in": "r²SCAN+rVV10", "before_relaxation": {"source": "a guess, made by putting other elements into another crystal's structure, and relaxing or resizing it with learned potentials", "space_group": "Cmc2_1", "cell": {"a": 11.296, "b": 8.166, "c": 7.438}, "sites": [["K", "4a", 0, 0.053, 0], ["Nb", "4a", 0, 0.4825, 0.4345], ["Se", "8b", 0.2056, 0.2601, 0.7131], ["O", "4a", 0, 0.4144, 0.2031], ["O", "8b", 0.1236, 0.3317, 0.527], ["O", "8b", 0.124, 0.3425, 0.8926], ["O", "8b", 0.161, 0.0687, 0.7209]]}}, "notes_on_the_results": {"notes": ["Through its 6 O, Nb shares corners with 2 Nb (Nb–O–Nb 139°) and 4 Se. Through its 3 O, Se shares corners with 2 Nb. That count leaves out K.", "The strongest bonds, judged by their lengths, form layers, and the shortest contact between those is Se–O at 2.80 Å.", "No moments survive from a start with parallel spins.", "The band gap is indirect, from the zone-boundary point k = (1, 0, 0) to the zone-boundary point k = (0.5, 0.5, 0). The least direct gap lies at the zone-boundary point k = (1, 0, 0). Here k is in the reciprocal axes of the conventional cell."]}, "run_times": {"relaxation_and_ground_state": ["The learned potential PET-MAD, first guess at the structure, which DFT may not use (22 atoms): 15 s on 4 vCPUs (AMD EPYC).", "r²SCAN+rVV10 single point (22 atoms, 36 k-points, spin-polarised): 74 s on 4 vCPUs (Intel Xeon).", "r²SCAN+rVV10 relaxation, 2 runs (22 atoms): 28 s (128 k-points, 2 steps) and 64 s (36 k-points, 11 steps) on 16 vCPUs (Intel Xeon).", "r²SCAN+rVV10 single point with band energies, 2 runs (22 atoms, 36 k-points): 15 s (bands at 58 k-points) and 16 s (bands at 29 k-points) on 16 vCPUs (Intel Xeon).", "Together these used 39 vCPU-minutes."]}}